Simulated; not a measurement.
{"step": "COH* → CO* + H*", "face": "RuAl(110)", "about": "Part of a network of reactions for the thermal atomic layer deposition of RuAl on itself. The slab was cut from the crystal at rev-vdW-DF2's lattice (a = 2.993 Å), and is 6.3 Å thick, with its lowest 50% of atoms held and Al and Ru outermost. In rev-vdW-DF2 its surface energy is 42% above that of the lowest face that was tried, (100), at chemical potentials midway between those of the film's equilibria with its two neighbouring solids. In rev-vdW-DF2's tests of this slab with Cl, CO and an adatom, a finer k-mesh than the energies' moved an energy of adsorption by up to 0.007 eV (0.4%), a wider cell (where the site was the same) by 0.01 eV (0.6%), and more held layers by 0.05 eV (2.7%), where the percentages are of those energies' mean size. The clean slab has no moment in rev-vdW-DF2, but r²SCAN+rVV10 has a magnetic state that is 1 meV an atom lower, which isn't used.", "method": "Plane-wave PAW DFT in our DFT code. rev-vdW-DF2 made the structures and vibrations, from starts that learned potentials proposed, and r²SCAN+rVV10, optB88-vdW and RPBE are single points on those structures. optB88-vdW is close kin to rev-vdW-DF2, so their agreement shows little, and RPBE has no dispersion, so it binds large fragments too weakly. A star marks what is adsorbed. Each fragment is alone in its cell on a clean face, where a film that grows is crowded and rough. Energies are electronic, with no zero-point energy unless they say so. The slab is Al32Ru32, with its lowest 32 atoms held, in a cell of 1.01 nm² by 22.5 Å, with a dipole correction. Its k-mesh is 2×2 shifted for structures and 3×3 for energies, which are extrapolated from a Gaussian smearing of 0.2 eV. Each energy had a search for lower electronic states. rev-vdW-DF2's also tested for a magnet, and the other methods have spin only where it found one. Wavenumbers are with the slab held still, so by the reduced mass the stretch of a bond to one of its atoms is too low, by up to about half where that atom is much the lighter. Reactants and products are each at their lowest found, and apart, from runs that aren't among those timed here. Atoms count as bonded within 1.22 times the sum of their covalent radii plus 0.1 Å, and hollows of different stacking aren't told apart.", "search": "The learned potential PET-MAD began 18 scans and 40 guesses with the bonds half made, and refined the lowest, which it also tried at 24 other places. Another learned potential climbed from 32 copies of the lowest tops. DFT tried 2 of the lowest paths, and a lower one may exist. Moves between sites and conformers are taken to be faster than the step. One calculator jumped between all these structures, which is the likely cause of any warning on its trajectory's energy.", "known_errors": ["Against 15 barriers of small molecules on Ru, Rh, Ir and NiAl, derived from measurements (three are those of functionals that match molecular beams, one of them RPBE), the mean absolute error was 0.41 eV (46% of the mean size) in rev-vdW-DF2, 0.50 (55%) in r²SCAN+rVV10, 0.35 (39%) in optB88-vdW and 0.16 (18%) in RPBE. On average rev-vdW-DF2 put the 7 from the gas 0.56 eV (77%) too low, the 5 splittings on the surface 0.29 eV (31%) too low and the 3 recombinations 0.28 eV (22%) too high. In rev-vdW-DF2, 29 differences between them of over 0.2 eV (0.87 on average) were 58% off, and 86% had the right sign. So rev-vdW-DF2 missed our pass mark (0.2 eV and 25%, with differences under 50% off and 85% right in sign). RPBE met it. Trends between faces are barely tested. No measured case had a halogen, a precursor or a large ligand, or was on Mo or a silicide.", "A random 162 steps were searched again on PET-MAD alone, about three times as hard and from another seed. In rev-vdW-DF2 its top was over 0.1 eV lower (about 14% of a typical barrier) in 24, and that much higher in 11. Only 10 of the lower ones were converged saddles that lead to the products, and those were at most 0.5 eV lower.", "As a test of the program alone, VASP made r²SCAN+rVV10 single points on the same structures for 1099 steps of smaller fragments without spin. Its barriers differed from our DFT code's by a mean 0.004 eV (0.6% of their mean size), and by at most 0.03."], "outcome": "The top is a saddle that was converged on DFT's forces, with a negative curvature along its mode. DFT relaxations from its two sides gave the structures before and after it. Those could stop at 0.05 eV/Å, so either may be a shelf and no true minimum.", "top_above_the_reactants_eV": {"rev-vdW-DF2": 0.86, "r²SCAN+rVV10": 0.95, "optB88-vdW": 0.89, "RPBE": 0.92, "range": "0.09 eV, 10% of their mean size (0.09 eV without RPBE)"}, "reaction_energy_eV": {"rev-vdW-DF2": -1.07, "r²SCAN+rVV10": -1.1, "optB88-vdW": -1.13, "RPBE": -1.18, "range": "0.11 eV, 10% of their mean size (0.06 eV without RPBE)", "signs": "agree"}, "rates": {"about": "By transition-state theory, at kT/h over the highest in free energy of the top and the two sides, with no tunnelling, diffusion or count of equivalent paths. Where two fragments meet, a constant is per site, and is to be multiplied by both coverages. The adsorbate's atoms vibrate harmonically on a rigid slab, with imaginary modes and those under 50 cm⁻¹ raised to that, which understates the entropy of what is loosely bound.", "°C": [200, 300, 400], "forward": {"rev-vdW-DF2_zero_point_change_to_the_top_eV": -0.19, "rev-vdW-DF2_prefactor_over_the_top_at_300_°C_per_s": "8.3e+12", "log10_rate_constant_per_s": {"rev-vdW-DF2": [5.7, 7.0, 7.9], "r²SCAN+rVV10": [4.7, 6.2, 7.3], "optB88-vdW": [5.4, 6.8, 7.7], "RPBE": [5.0, 6.4, 7.5], "range": [1.0, 0.8, 0.6], "range_without_RPBE": [1.0, 0.8, 0.6]}}, "backward": {"rev-vdW-DF2_zero_point_change_to_the_top_eV": -0.08, "rev-vdW-DF2_prefactor_over_the_top_at_300_°C_per_s": "2.4e+12", "log10_rate_constant_per_s": {"rev-vdW-DF2": [-7.4, -3.9, -1.4], "r²SCAN+rVV10": [-8.7, -5.0, -2.4], "optB88-vdW": [-8.3, -4.7, -2.1], "RPBE": [-9.3, -5.5, -2.8], "range": [1.9, 1.6, 1.4], "range_without_RPBE": [1.3, 1.1, 1.0]}}}, "in_rev-vdW-DF2": {"apart": {"COH*": "C to 2 Al and 2 Ru", "CO*": "C to 1 Ru", "H*": "H to 2 Ru"}, "along_the_path": {"before": {"eV_against_the_top_on_the_structures_mesh": -0.87, "parting_O2–H3_Å": 0.98, "bonded": "C to 2 Al and 2 Ru"}, "top": {"eV_against_the_top_on_the_structures_mesh": 0.0, "parting_O2–H3_Å": 1.32, "bonded": "C to 2 Ru; H to 1 Ru"}, "after": {"eV_against_the_top_on_the_structures_mesh": -1.86, "parting_O2–H3_Å": 3.49, "bonded": "C to 2 Ru; H to 2 Ru"}}, "at_the_top": {"bonds_to_the_slab_Å": {"C1–Ru(s)": [1.92, 2.02], "H3–Ru(s)": [1.89]}, "own_bonds_Å": {"C1–O2": 1.27}, "bader_charge_e": -0.53, "bader_charges_e": {"C1": 0.23, "O2": -1.01, "H3": 0.25}, "work_function_eV": {"clean": 4.91, "with_it": 5.1}, "d_band_centre_of_the_bonded_atoms_when_clean_eV": -0.83, "largest_move_of_a_slab_atom_Å": 0.12, "wavenumbers_cm-1": "1555i 79 220 269 413 434 582 1262 1481", "structure_Å": "C1 0.00 0.00 1.35; O2 -0.32 -0.46 2.49; H3 -1.01 -1.43 1.92; Ru(s) -0.89 -1.26 0.04; Ru(s) 0.84 1.19 0.09"}}, "run_times": ["a search for a fragment's poses with the learned potential PET-MAD (67 atoms): 86 s on 16 vCPUs (AMD EPYC).", "a search for a step's saddles with the learned potential PET-MAD (67 atoms): 647 s on 16 vCPUs (AMD EPYC).", "rev-vdW-DF2 search for a saddle and its ends in our DFT code, with the learned potential PET-MAD choosing the steps (67 atoms): 374 s on 16 vCPUs (AMD EPYC).", "rev-vdW-DF2 relaxation of a slab in our DFT code (64 atoms): 22 s on 16 vCPUs (AMD EPYC).", "rev-vdW-DF2 single point on a slab in our DFT code, with a search for lower electronic states, 3 runs (64 to 67 atoms): 40 to 1,153 s each on 16 vCPUs (Intel Xeon).", "r²SCAN+rVV10 single point on a slab in our DFT code, with a search for lower electronic states, 2 runs (64 to 67 atoms): 60 to 127 s each on 16 vCPUs (AMD EPYC).", "optB88-vdW single point on a slab in our DFT code, with a search for lower electronic states, 2 runs (64 to 67 atoms): 37 to 61 s each on 16 vCPUs (Intel Xeon).", "RPBE single point on a slab in our DFT code, with a search for lower electronic states, 2 runs (64 to 67 atoms): 22 to 30 s each on 16 vCPUs (Intel Xeon).", "searches for saddles and their ends with a learned potential, and not DFT (67 atoms): 15 s on one shared H100.", "rev-vdW-DF2 force constants of an adsorbate by finite differences in our DFT code (67 atoms): 199 s on 16 vCPUs (AMD EPYC)."]}